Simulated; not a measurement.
{"formula": "Sc6GeSe3S2", "space_group": "C2/m", "property": "plasma frequency and Fermi velocity", "method": {"name": "r²SCAN", "program": "The DFT code and BoltzTraP2 26.3.1", "known_error": "In our tests on 28 metals, its plasma frequencies missed the measured ones by 13% in the median and were mostly too high, most of all in the magnets Fe and FeSn, at 1.7 and 2.6 times the measured."}, "notes": ["BoltzTraP2 interpolated the bands from 1880 irreducible k-points. The sums over the Fermi surface are at 300 K, without spin–orbit coupling. The plasma frequency is Drude's, unscreened. All electrons are taken to have one mean free path λ, which isn't calculated. Correlations that make electrons heavier are left out."], "structure": {"cell": {"a": 6.576, "b": 11.388, "c": 6.66, "beta": 109.2}, "sites": [["Sc", "4i", 0.2585, 0, 0.7714], ["Sc", "8j", 0.2434, 0.1671, 0.229], ["Ge", "2a", 0, 0, 0], ["Se", "2d", 0, 0.5, 0.5], ["Se", "4h", 0, 0.1668, 0.5], ["S", "4g", 0, 0.3333, 0]], "relaxed_in": "r²SCAN", "starting_structure": "a calculated one from the Alexandria database"}, "values": {"plasma_frequency_eV": 3.87, "rms_fermi_velocity_1e5_m_per_s": 5.02, "resistivity_times_mean_free_path_1e-16_ohm_m2": 17.3, "lowest_plasma_frequency_eV": 3.26, "highest_plasma_frequency_eV": 4.16, "resistivity_times_mean_free_path_along_best_axis_1e-16_ohm_m2": 15.2, "resistivity_times_mean_free_path_along_worst_axis_1e-16_ohm_m2": 24.0}, "ground_state": {"method": "r²SCAN", "program": "dft", "energy_above_hull_meV_per_atom": 19, "magnetic_order": "none"}, "notes_on_the_results": {"notes": ["The plasma frequency is 4.16 eV at 5° from a, 4.13 along b and 3.26 at 5° from the normal to the ab plane, with a root mean square of 3.87. On their own k-mesh, these sums have 0.45 states per eV and atom at the Fermi level.", "The resistivity times λ is 15.2 × 10⁻¹⁶ Ω m² along b, 15.3 at 5° from a and 24.0 at 5° from the normal to the ab plane, with a harmonic mean of 17.3."]}, "run_times": {"this_property": ["r²SCAN single point with band energies, 7 runs (12 atoms, 192 k-points): from 13 s (bands at 94 k-points) to 64 s (bands at 1,880 k-points) on 16 vCPUs (AMD EPYC), summing to 3.4 min.", "BoltzTraP2, band interpolation and Boltzmann transport, 4 runs (12 atoms, 6 bands): from 4 s (94 irreducible k-points) to 20 s (1,880 irreducible k-points) on 4 vCPUs (AMD EPYC), summing to 35 s.", "Together these used 56 vCPU-minutes."]}}